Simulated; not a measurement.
{"defect": "Ga in place of Al", "place": "1.2 Å into the amorphous Al₂O₃ from interface 2, the N face, (000-1), of Al₀.₂₅Ga₀.₇₅N under Al₂O₃", "stack": "Al₂O₃ on Al₀.₂₅Ga₀.₇₅N(0001)", "series": ["Ga on the Al site of amorphous Al₂O₃ in a stack of Al₂O₃ on Al₀.₂₅Ga₀.₇₅N(0001), by its depth at interface 2, the N face, (000-1), of Al₀.₂₅Ga₀.₇₅N under Al₂O₃"], "model": "The clean cell has 285 atoms and is 11.5 × 11.5 Å in the plane. It repeats 13 Å of Al₀.₂₅Ga₀.₇₅N and 11 Å of amorphous Al₂O₃, with no vacuum. The cell is a periodic stack of 13 Å of Al₀.₂₅Ga₀.₇₅N(0001), at GaN's r²SCAN lattice in the plane, and 11 Å of amorphous Al₂O₃, of about 3.2 g/cm³. The alloy's Al atoms lie at random, while its band edges are those of an ordered crystal. The channel's two faces have 12 N–Al, 10 Ga–O, 4 Al–O, 3 N–H and 1 Ga–H bonds. The film has just enough oxygen to close every shell. The learned potentials NEP89 and PET-MAD melted the film and cooled it over about 110 ps, with restraints that kept the faces' chosen bonds, the layers and a small dipole, and hindered its crystallising. It was chosen from several such quenches for a clean gap and a weak field in the channel, in r²SCAN, as Al₂O₃ on GaN(0001), whose elements were then changed. r²SCAN made and undid 24 defects in it, to let it settle, and relaxed its atoms and its period. A real interface has many local structures, and this is only one model. The disorder of so small a cell leaves a built-in field of about 0.6 V/nm in the film, in HSE06, which shifts its levels with depth. The Al₂O₃ has partly ordered, following the crystal, with its O in five planes, so it is no true glass, though its band edges are taken as the glass's.", "method": "Plane-wave PAW DFT in our DFT code, with waves that fade out about a cutoff of 510 eV and end at 561, the one k-point (¼, ¼, ¼) and 0.01 eV of Gaussian smearing. The meta-GGA r²SCAN and the screened hybrid HSE06 each relaxed all the atoms, at a fixed lattice. The learned potential PET-MAD, which knows no charge, relaxed 42 starts near this site and proposed 10 forms. Rough neutral single points, and then the relaxed states' orbitals, suggested which charges could be stable with the Fermi level between about -0.9 and 4.5 eV on HSE06's scale below. No charge past ±4 was tried, nor past ±2 in a cell that differs from the clean one only by an O atom or an added H. r²SCAN relaxed the likeliest forms, and some that were built by rule, with the charge +2, +1, 0 or −1. In each charge that it held, it also relaxed any new form among the lowest two that another learned potential found from those forms and 32 or more distortions. That search had two rounds, whose starts and forms are counted together, repeats included. The second had more and other distortions, and handed up to twice as many forms to r²SCAN. HSE06 relaxed the lowest of them and further starts, with the charge +2, +1, 0 or −1. Each charge's lowest state was then solved again, in every functional, with a free spin and a search for lower electronic states. A charge counts only if it stays at the defect. Its periodic images are removed by this study's own solution of Komsa and Pasquarello's model, with a Gaussian charge and a fitted dipole between layers of calculated permittivity, lined up at the far atoms. As a check, HSE06 relaxed each state again in a cell of twice the area, without that search. A layer's band edges are calculated apart, in the same functional on a k-mesh, and lined up by the potential at its inner atoms. They are the bulk material's, and lack a thin layer's confinement, though a monolayer's are those of the lone sheet. A crystal's have r²SCAN's shift from spin–orbit coupling, which nothing else has, and a glass's lie in the tails of its bands. No energy has vibrations or temperature.", "known_errors": "Against 10 measured levels of dangling bonds at Si and SiC under SiO₂, HSE06 was 0.58 eV off on average (28% of the gap). That failed our check, as it did no better between like cases than predicting no change. On Si its +1/0 levels were on average 0.31 eV too low (28%), and its 0/−1 levels 0.13 eV too high (12%). On SiC those of a C adatom over a second-layer C, which may not be the measured centre, were 2.01 eV too high (62%). On the hollow site, which was tried afterwards, its +1/0 level was 0.43 eV too low (13%), and its 0/−1 level 0.92 eV too high (28%). Against 46 measured levels of main-group defects in bulk crystals, placed in the middle of such stacks' channels, HSE06 gave a value for 43, and was 0.13 eV off on average (7% of the gap). That missed our marks, but beat predicting no change between like cases. Against 24 measured levels of transition metals placed likewise, HSE06 was 0.18 eV off on average (13% of the gap). That passed our check. Against 9 measured levels in insulators, which are less surely assigned, HSE06 gave a value for 7, and was 0.54 eV off on average (8% of the insulator's calculated gap), mostly too low. That missed our marks, but beat predicting no change between like cases. Against 36 measured valence offsets at insulators, HSE06 was 0.73 eV off on average (36% of their size), mostly too low. That missed our marks, but beat predicting no change between like cases. HSE06's isotropic hyperfine couplings were a median of 22% from 9 measured ones. That missed our marks, but beat predicting no change between like cases. This stack's HSE06 barrier for holes from Al₀.₂₅Ga₀.₇₅N into amorphous Al₂O₃, at its (0001) face, is 0.77 eV (77%) under the median of 2 laboratories' measurements. This stack's HSE06 barrier for electrons from Al₀.₂₅Ga₀.₇₅N into amorphous Al₂O₃, at its (0001) face, is 0.64 eV (30%) under one laboratory's measurement. A 4×4 k-mesh moved r²SCAN's formation energies of seven defects by up to 0.03 eV (about 1%) in a stack on Si that is 12 Å wide, and a Si vacancy's by 0.18 eV (about 5%) in one of 11 Å. The search for forms had one round unless the method says two, and it can miss a lower one, above all in a glass. After one round, a harder search put some charge over 0.1 eV lower in r²SCAN in 18 of 70 random defects, by 0.55 eV on average (19% of those formation energies) and up to 1.3. After two, a third round did so in 8 of 50 others, by 0.47 eV on average (23% of those formation energies) and up to 1.0. A state with fewer than two unpaired electrons had our DFT code's light search for lower electronic states, and its standard one lowered none of 180 such states. In 139 defects, VASP's r²SCAN levels on the same structures differed by 0.02 eV on average (0.8% of the first layer's HSE06 gap).", "notes": ["The defect may have further levels in its own layer's wider gap, since a charge whose orbital lies in the bands of Al₀.₂₅Ga₀.₇₅N can't be kept on it here."], "conventions": "Edges, levels and orbitals count from each functional's own valence edge of Al₀.₂₅Ga₀.₇₅N, where that layer comes nearest to the defect. A formation energy has the Fermi level there, and exchanges atoms with α-Ga and fcc Al. A solid element has its r²SCAN structure, a dense k-mesh, and no spin unless it's Cr, Mn, Fe, Co or Ni. A hybrid's energy for a metal is a doubtful zero, as the program often warned there of an unstable state, and its search lowered Co and Ni by 0.1 to 0.3 eV an atom. Atoms keep their numbers in the clean stack. The near atoms' places count from the defect's centre, with z across the layers. Each is at its periodic image nearest that, so a bond may cross the cell's edge. An IAO charge is an atom's charge in our DFT code's intrinsic atomic orbitals. A distortion includes any shift of whole layers against each other, which so small a cell can exaggerate.", "the_site_in_the_clean_stack_in_HSE06": {"atoms": [{"atom": "Al251", "bonds_angstrom": ["O 1.836", "O 1.850", "O 1.855", "O 1.942", "N 2.074"], "iao_charge": 1.26}]}, "band_edges_eV": {"HSE06": {"Al₀.₂₅Ga₀.₇₅N": {"valence": 0.0, "conduction": 3.71}, "amorphous Al₂O₃": {"valence": -0.93, "conduction": 4.5}}, "HISS": {"Al₀.₂₅Ga₀.₇₅N": {"valence": 0.0, "conduction": 4.6}, "amorphous Al₂O₃": {"valence": -1.17, "conduction": 5.34}}, "TASK": {"Al₀.₂₅Ga₀.₇₅N": {"valence": 0.0, "conduction": 3.67}, "amorphous Al₂O₃": {"valence": -0.75, "conduction": 5.37}}, "r²SCAN": {"Al₀.₂₅Ga₀.₇₅N": {"valence": 0.0, "conduction": 2.89}, "amorphous Al₂O₃": {"valence": -0.67, "conduction": 3.7}}, "G₀W₀ from HSE06, in the bulk crystal, on HSE06's scale, with no like correction to the defect's levels": {"known_error": "G₀W₀'s edges aren't shown to be better than the hybrids'. It has no vertex terms or vibrations, its gap of Si is 1.41 eV, or 26% over the 1.12 measured at room temperature, and a start from r²SCAN made seven crystals' gaps 6 to 15% narrower.", "Al₀.₂₅Ga₀.₇₅N": {"valence": -0.83, "conduction": 3.65}}}, "lowest held charges as the Fermi level rises through the gap of Al₀.₂₅Ga₀.₇₅N": {"HSE06": ["+1", "0"], "HISS": ["+1", "0"], "TASK": ["0"], "r²SCAN": ["0"]}, "charge_transition_levels": [{"charges": "+1/0", "eV": {"HSE06": 0.28, "HISS": 0.81, "TASK": -0.3, "r²SCAN": -0.24}, "against Al₀.₂₅Ga₀.₇₅N": {"in the gap": ["HSE06", "HISS"], "under the valence edge": ["TASK", "r²SCAN"]}, "in_HSE06": {"both_charges_can_be_the_lowest": true, "mass_weighted_distortion_angstrom_root_u": 4.8, "note": "The two charges differ in their bonds, so the distortion and any relaxation energy include that rebonding, which may have a barrier.", "from the edges of Al₀.₂₅Ga₀.₇₅N, eV": {"over_valence": 0.28, "under_conduction": 3.43}, "from the edges of amorphous Al₂O₃, eV": {"over_valence": 1.21, "under_conduction": 4.22}, "at the fixed atoms of charge +1": {"vertical_level_eV": 1.71, "relaxation_energy_eV": 1.43}, "eV in a cell of twice the area": 0.27}}], "charge_states": [{"charge": "+1", "formation_energy_eV": {"HSE06": 2.36, "HISS": 1.97, "r²SCAN": 2.94}, "in_HSE06": {"net_spin_moment_mu_B": 1, "atoms": [{"atom": "Ga286", "bonds_angstrom": {"O250": 1.839, "O198": 1.859, "O285": 1.864, "O187": 1.871}, "bond_angles_degrees": [98.0, 104.2, 106.0, 108.7, 116.2, 120.6], "iao_charge": 1.16}, {"atom": "N11", "bonds_angstrom": {"Ga26": 1.953, "Ga29": 1.953, "Ga25": 1.957}, "bond_angles_degrees": [115.3, 116.1, 118.2], "iao_charge": -0.58, "iao_charge_in_the_clean_stack": -0.86}], "new_bonds_angstrom": {"O187–Ga286": 1.87, "O198–Ga286": 1.86, "O250–Ga286": 1.84, "O285–Ga286": 1.86}, "largest_move_of_a_host_atom_angstrom": {"within 5 Å": 0.39, "beyond": 0.09}, "hirshfeld_spins": {"N11": 0.72}, "hyperfine_couplings_MHz": [{"atom": "N11", "isotope": "N-14", "isotropic": 29.9, "principal_values": [-8.1, -8.1, 105.9]}, {"atom": "Ga26", "isotope": "Ga-69", "isotropic": -97.4, "principal_values": [-99.4, -97.5, -95.2]}, {"atom": "Ga29", "isotope": "Ga-69", "isotropic": -97.1, "principal_values": [-98.6, -97.4, -95.3]}, {"atom": "Ga286", "isotope": "Ga-69", "isotropic": -27.8, "principal_values": [-29.0, -28.8, -25.7]}], "localised_orbitals": [{"eV": 1.58, "spin": "down", "filling": 0.0, "share_on_the_near_atoms": 0.75, "largest_shares": {"N11": 0.64}}], "included_correction_for_periodic_images_eV": 0.11, "near_atoms_angstrom": {"Ga286": [0.01, 0.02, -0.42], "O198": [-1.77, -0.34, -0.05], "O187": [0.4, 1.77, 0.12], "O285": [1.33, -1.26, -0.07], "O250": [-0.12, 0.12, -2.25], "N11": [-0.11, 0.02, 2.42], "Al226": [3.0, -0.56, 0.17], "Al179": [0.71, -3.02, 0.22], "Al183": [-1.0, 2.95, 0.22], "O219": [-0.89, -3.01, -0.36], "Al208": [2.04, 2.42, 0.48], "Al202": [-2.38, -2.17, -0.17], "Al280": [-3.13, 0.78, 0.33], "Al257": [-1.78, -0.5, -2.69], "Ga25": [-0.62, -1.85, 2.7], "Ga29": [1.73, 0.55, 2.84], "Ga26": [-1.47, 1.36, 2.83]}}, "change of HSE06's formation energy in a cell of twice the area, eV": 0.01}, {"charge": "0", "formation_energy_eV": {"HSE06": 2.64, "HISS": 2.78, "r²SCAN": 2.7}, "in_HSE06": {"net_spin_moment_mu_B": 0, "atoms": [{"atom": "Ga286", "bonds_angstrom": {"O198": 1.91, "O285": 1.927, "O187": 1.928, "O250": 2.029, "N11": 2.065}, "iao_charge": 1.08}], "new_bonds_angstrom": {"N11–Ga286": 2.06, "O187–Ga286": 1.93, "O198–Ga286": 1.91, "O250–Ga286": 2.03, "O285–Ga286": 1.93}, "largest_move_of_a_host_atom_angstrom": {"within 5 Å": 0.09, "beyond": 0.02}, "included_correction_for_periodic_images_eV": 0.0, "near_atoms_angstrom": {"Ga286": [0.0, 0.0, 0.0], "O198": [-1.87, -0.38, -0.15], "O285": [1.39, -1.33, -0.1], "O187": [0.43, 1.88, 0.05], "O250": [-0.08, 0.09, -2.03], "N11": [-0.09, 0.01, 2.06], "Al226": [3.01, -0.58, 0.16], "Al257": [-1.72, -0.49, -2.52], "Al179": [0.73, -3.02, 0.22], "Al183": [-0.99, 2.98, 0.2], "O219": [-0.89, -3.04, -0.33], "Al208": [2.05, 2.44, 0.46], "Al202": [-2.38, -2.19, -0.16], "Ga25": [-0.59, -1.78, 2.66], "Al280": [-3.15, 0.78, 0.3], "Ga29": [1.66, 0.52, 2.78], "Ga26": [-1.4, 1.29, 2.74]}}, "change of HSE06's formation energy in a cell of twice the area, eV": 0.0}], "to_add_to_HSE06's_formation_energies_eV": {"with Al from amorphous Al₂O₃ that is in equilibrium with the element O": -7.49}, "charges_tried_and_not_held": {"HSE06": {"+2": "a hole lay in the stack's own filled states, wholly or in part", "−1": "an electron lay in the stack's own empty states, wholly or in part"}, "r²SCAN": {"+2": "a hole lay in the stack's own filled states, wholly or in part", "−1": "an electron lay in the stack's own empty states, wholly or in part"}}, "agreement_of_the_functionals": {"formation_energies_of_one_sign": "2 of 2"}, "run_times": ["r²SCAN relaxation in our DFT code (285 atoms): 55 s on 16 vCPUs (AMD EPYC).", "search of the defect's forms with the learned potential PET-MAD, 2 runs (285 atoms): 145 to 298 s each on 16 vCPUs (AMD EPYC, Intel Xeon).", "r²SCAN single point with a search for lower states in our DFT code (285 atoms): 111 s on 16 vCPUs (AMD EPYC).", "r²SCAN rough single points on the proposed forms in our DFT code, 4 runs (285 atoms): 46 to 172 s each on 16 vCPUs (AMD EPYC, AMD EPYC 9755, Intel Xeon).", "r²SCAN relaxation in our DFT code, 12 runs (285 atoms): 11 to 34 s each on one H100.", "relaxations with a learned potential, and not DFT, 4 runs (285 atoms): 11 to 15 s each on one shared H100.", "r²SCAN single point with a search for lower states in our DFT code, 2 runs (285 atoms): 16 to 21 s each on one H100.", "HSE06 relaxation in our DFT code (285 atoms): 322 s on 16 vCPUs (AMD EPYC).", "HSE06 single point with a search for lower states in our DFT code (285 atoms): 36 s on one H200.", "HSE06 relaxation in our DFT code, 6 runs (285 to 570 atoms): 16 to 76 s each on one H100.", "HSE06 single point with a search for lower states in our DFT code, 3 runs (285 atoms): 36 to 45 s each on one H100.", "HISS single point with a search for lower states in our DFT code, 2 runs (285 atoms): 53 to 67 s each on one H100.", "HISS single point with a search for lower states in our DFT code (285 atoms): 59 s on one H200.", "TASK single point with a search for lower states in our DFT code, 2 runs (285 atoms): 18 to 29 s each on one H100.", "TASK single point with a search for lower states in our DFT code (285 atoms): 141 s on 16 vCPUs (AMD EPYC).", "HSE06 relaxation in our DFT code (570 atoms): 31 s on one H200."]}